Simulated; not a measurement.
{"formula": "Am2O2(CO3)", "space_group": "Cmcm", "property": "effective masses", "method": {"name": "r²SCAN without spin–orbit coupling or phonons, as the bare bands' conductivity masses, averaged over each edge's carriers at 300 K", "program": "The DFT code and BoltzTraP2 26.3.1"}, "notes": ["A carrier's mass is the harmonic mean over directions.", "The distance to the next band is the least at one k-point, among the states within 0.1 eV of the edge.", "A density-of-states mass is that of one band with both spins which would hold as many carriers.", "The moments are held in their order, which a real crystal may have lost at 300 K. Another order, even of nearly the same energy, can halve or double a heavy mass.", "In reality an actinide's 5f bands are much changed by spin–orbit coupling and by correlation, which are left out, so the figures for any edge that is made of them are only a rough guide.", "Coordinates of k are in the reciprocal axes of the conventional cell.", "The remaining notes are on the crystal's structure and ground state.", "Nearly all the compounds of Am from which the hull is built are copies of like elements' compounds, so a missing competing phase is likelier than usual.", "A partly filled 5f shell has several states in r²SCAN, and a calculation can end in one that is up to 0.1 eV per atom above the lowest, with another gap and another ranking of the magnetic orders. In our tests against measurement, r²SCAN bound trivalent americium too weakly, by about 0.8 eV for each Am atom, and tetravalent by 0.4. So it can make americium divalent where it really isn't.", "The ground state's moments on americium are the spins alone, without the orbital moments that spin–orbit coupling brings. In trivalent americium, the usual kind, the orbital moment cancels the spin, so americium may really have no moment.", "r²SCAN puts the filled 5f levels of americium too high and the empty ones too low, so the real gap may be much wider than r²SCAN's, as it was by 1.5 to 2 eV in our tests of three dioxides.", "The ground state's two gaps alone don't show whether spin–orbit coupling has inverted the bands.", "With spin–orbit coupling a gap in r²SCAN is usually too narrow, unless the bands are inverted, so it needn't be nearer the real one than the gap without.", "r²SCAN can choose the wrong magnetic order, or give one to a crystal that really has none."], "caution": "Some of these results are doubtful; see the notes after them.", "values": {"electron_mass_mₑ": 5.2, "electron_masses_by_direction_mₑ": {"along c": 2.9, "along b": 7.0, "along a": 11}, "electron_density_of_states_mass_mₑ": 3.1, "effective_density_of_conduction_states_at_300_K_per_cm3": 1.4e+20, "conduction_bottom_at": "Γ", "distance_to_the_next_conduction_band_of_its_spin_eV": 0.0, "distance_to_the_conduction_bottom_of_the_other_spin_eV": 1.98, "hole_mass_mₑ": 6.4, "hole_masses_by_direction_mₑ": {"along c": 3.3, "along b": 11, "along a": 12}, "hole_density_of_states_mass_mₑ": 6.9, "effective_density_of_valence_states_at_300_K_per_cm3": 4.6e+20, "valence_top_at": "near k = (0.13, 0.02, 0)", "distance_to_the_next_valence_band_of_its_spin_eV": 0.0, "distance_to_the_valence_top_of_the_other_spin_eV": 2.43}, "structure": {"cell": {"a": 3.939, "b": 6.999, "c": 15.503}, "sites": [["Am", "8f", 0, 0.1679, 0.0939], ["C", "4c", 0, 0.4218, 0.25], ["O", "4c", 0, 0.2389, 0.25], ["O", "8f", 0, 0.1645, 0.5554], ["O", "8f", 0, 0.4923, 0.6766]], "relaxed_in": "r²SCAN", "starting_structure": "a guess, made by putting other elements into another crystal's structure, with its cell estimated from like compounds, by learned potentials and a fit to DFT's volumes"}, "ground_state": {"method": "r²SCAN", "program": "dft", "energy_above_hull_meV_per_atom": 0, "magnetic_order": "ferromagnetic", "kind_of_order_is_decided_in_this_method": false}, "notes_on_the_results": {"notes": ["The valence band comes within 0.02 eV of its top at Γ too.", "The gap of these bands, 0.42 eV, is well under HSE06's, 2.93, so their edges may be other states than the real ones, or have other shapes.", "The remaining notes are on the crystal's structure and ground state.", "The magnetic order is undecided, since the lowest states are too close to rank with confidence.", "The gap depends on the order: in r²SCAN and on the same k-points, another state, with opposed spins and no net moment, has a gap that is 0.30 eV wider."], "on_the_method": {"known_error": "We have no test on magnets or on bands as narrow as its electrons' and holes', whose masses depend strongly on the functional, and whose real carriers often hop as small polarons."}}, "run_times": {"this_property": ["r²SCAN single point with band energies, 6 runs (16 atoms, 192 k-points, spin-polarised): from 21 s (bands at 1 k-point) to 69 s (bands at 130 k-points) on 16 vCPUs, summing to 4.2 min.", "BoltzTraP2, band interpolation and Boltzmann transport (16 atoms, 14 bands, 259 irreducible k-points): 18 s on 4 vCPUs (AMD EPYC).", "Together these used 69 vCPU-minutes."]}}